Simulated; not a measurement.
{"material": "amorphous SiO₂/largely crystalline HfO₂ with an oxide layer of 75% Ta and 25% Gd", "family": "dipole layers between amorphous silica and largely crystalline hafnia", "design": {"dopant": "Gd", "codopant": "Ta", "share": 75}, "added_cations_1e14_per_cm2": {"Gd": 1.81, "Ta": 5.44}, "method": "Learned potentials made this structure. NEP89 quenched the two films, and PET-MAD relaxed them, and then, with every mass set to 25 u, melted the middle of the stack at 5000 K, held it at 3200 K for 4.5 ps, cooled it to 1400 K in 9 ps and then to 100 K, and relaxed it. r²SCAN in VASP at 420 eV (PAW, Γ point, dipole correction) then relaxed it for up to 12 steps, towards 0.12 eV/Å. Atoms tagged 0 stayed where the potentials put them, and those tagged 2 moved as one body. A threshold shift is the vacuum step of a blank, which is the same stack with a layer of HfO₂, less this stack's. The learned potential is poor for open 4f shells, so it melted Y in place of Gd, and only the DFT relaxation tells the two apart. There Gd is trivalent, with its 4f electrons held in the core, so their levels are left out of the gap. Our DFT code has no PAW file of Eu, Gd or Yb with 4f in the core, so VASP calculated these cells. The undoped ones are our DFT code's.", "check_against_measurements": "This method missed its check: for six elements, differences between mean shifts were 0.32 V off, where 0.25 was allowed and predicting no change gives 0.44. That supports a large change's direction, and not its size. The other quantities are unchecked. Measured with Gd alone, in other stacks: about −0.35 V from a cap of unknown dose, though +0.11 V without the gate's silicon overlayer (Caraveo-Frescas et al., Applied Physics Letters, 2012).", "limits": "There is no silicon channel, gate metal or fixed charge, and the layer was put at the interface by hand. The potentials have no explicit long-range electrostatics. PET-MAD's energies favour large dipoles more than r²SCAN's do, so it probably exaggerates differences between layers. The slab's free faces can set its gap. The melt's height is fixed by an assumed volume for each oxide, which the added thickness mostly repeats.", "note": "This is one small glass. Its step scatters from glass to glass by 0.6 to 1.2 V, depending on the layer, so only the mean of many is a prediction. A state's shares are of its weight inside VASP's PAW spheres, and another division would give other shares.", "zero_of_the_shifts": "The blank only adds HfO₂ to HfO₂, which should shift nothing, yet its vacuum step lies 0.26 ± 0.05 V from that of the stack with no layer, for an unknown cause. So the zero of these shifts is unsure by about that much, and those from the blank were mostly more negative than the measured ones. This layer's mean shift is negative from the blank and positive from the stack with no layer, so the calculation doesn't show which way it moves a threshold.", "threshold_shift_of_all_cells_V": {"mean": -0.2, "standard_error": 0.069, "cells": 125, "mean_from_the_stack_with_no_layer": 0.067}, "r2SCAN": {"vacuum_step_hafnia_less_silica_eV": -1.71, "slab_gap_eV": 4.139, "highest_filled_state_shares": {"O": 0.94, "Si": 0.0, "Hf": 0.06, "Gd": 0.0, "Ta": 0.0}, "lowest_empty_state_shares": {"O": 0.12, "Si": 0.0, "Hf": 0.21, "Gd": 0.01, "Ta": 0.66}, "threshold_shift_V": -0.186, "largest_force_left_eV_per_angstrom": 0.109, "dopants": {"Gd": {"effective_coordination_number": 5.52, "oxygen_bond_angstrom": 2.312, "share_of_its_oxygens_on_Si": 0.33, "share_of_its_oxygens_on_Hf": 0.42}, "Ta": {"effective_coordination_number": 5.36, "oxygen_bond_angstrom": 1.962, "share_of_its_oxygens_on_Si": 0.27, "share_of_its_oxygens_on_Hf": 0.53}}, "Si_O_Si_bridges": 42, "oxygens_on_one_Si": 12, "O_O_bonds": 0}, "structure_from_the_learned_potentials": {"cell_angstrom": [10.5, 10.5, 30.0], "elements": "O O O O Si Si O Si Si Si Si O O Si O O O O Si O O O Si O O O Si Si O Si Si Si Si O O O O Si O O O Si O Si O O O O Si O O O O O O Si Si O Si O O O O O Si O O O O Si O O Hf O O O O O O O O O O O O O O Hf O Hf O Hf O O Hf O O O O O Hf Hf O Hf O O O O O Hf O Hf Hf Hf O Hf O Hf O Hf O O O O O O Hf Hf Hf O Hf O O O Hf Hf Hf O O O O Hf Hf O O O Gd Ta O Gd O O Ta Ta O O O O O O Ta Ta Ta O O O O O O O", "tags": "11100110101111110100100100100100010101110111101110000011010011101010010111211112112221122211221212112121222222211222121212121112221211212112111211111111111111111111111111", "positions_angstrom": [[1.906, 3.178, 10.697], [1.822, 6.273, 13.862], [3.918, 9.442, 15.811], [1.158, 9.436, 7.471], [10.282, 9.322, 8.277], [6.781, 6.941, 12.576], [3.131, 8.885, 12.766], [3.871, 9.848, 6.785], [1.764, 1.7, 11.333], [7.702, 5.45, 6.736], [3.834, 0.184, 9.693], [4.088, 7.177, 10.908], [1.366, 5.663, 11.255], [9.768, 3.654, 13.811], [10.122, 8.925, 14.683], [8.878, 2.78, 12.815], [6.388, 6.367, 6.537], [0.21, 7.617, 12.533], [8.786, 3.986, 9.129], [4.925, 8.612, 6.615], [10.28, 4.412, 9.554], [4.45, 1.598, 9.106], [5.206, 7.167, 7.298], [8.645, 7.592, 19.022], [5.641, 7.363, 8.863], [8.546, 9.056, 5.697], [3.003, 5.49, 14.707], [4.771, 2.083, 7.593], [7.656, 3.997, 6.002], [1.3, 4.54, 10.095], [1.164, 9.407, 5.859], [3.706, 4.853, 8.193], [9.131, 0.048, 6.1], [4.782, 4.991, 9.442], [3.899, 6.18, 7.258], [7.947, 3.592, 10.438], [9.299, 10.493, 7.73], [7.826, 2.503, 11.621], [5.654, 8.11, 12.714], [4.152, 5.055, 13.602], [9.624, 7.906, 7.816], [9.528, 8.506, 13.195], [2.416, 1.703, 12.805], [9.599, 0.202, 11.036], [4.679, 9.786, 10.757], [0.422, 7.996, 5.451], [2.461, 0.593, 10.41], [6.57, 6.29, 11.084], [5.274, 6.406, 10.107], [3.931, 3.467, 7.361], [6.352, 2.299, 7.461], [4.395, 0.877, 6.55], [0.125, 0.099, 5.393], [2.744, 9.601, 5.6], [8.182, 1.049, 10.935], [4.345, 8.536, 11.808], [9.46, 7.758, 6.181], [10.095, 5.056, 13.091], [7.792, 2.586, 6.807], [8.871, 6.288, 5.96], [6.386, 2.781, 12.367], [9.453, 9.896, 12.412], [8.945, 3.868, 15.231], [8.246, 1.367, 5.818], [9.147, 2.769, 16.487], [8.867, 2.793, 8.019], [6.146, 7.086, 15.774], [2.251, 5.004, 8.892], [7.91, 5.144, 8.342], [0.737, 6.107, 12.653], [3.472, 9.816, 8.373], [10.135, 9.647, 9.88], [1.618, 2.425, 18.248], [3.736, 9.19, 18.338], [1.487, 9.481, 24.604], [8.939, 9.327, 17.166], [1.105, 7.71, 19.329], [7.786, 5.806, 17.433], [3.168, 5.955, 20.899], [6.729, 5.982, 24.607], [3.648, 6.803, 18.552], [6.269, 4.013, 15.419], [1.801, 7.73, 22.787], [9.544, 9.486, 24.554], [9.541, 5.99, 24.561], [8.362, 4.293, 19.302], [0.352, 2.418, 19.988], [5.582, 0.733, 24.175], [4.332, 4.24, 22.594], [8.174, 5.986, 23.085], [5.758, 9.595, 20.209], [4.562, 7.865, 20.294], [4.331, 0.733, 22.589], [7.057, 4.235, 22.791], [7.066, 2.579, 19.175], [7.056, 0.734, 22.791], [6.089, 7.51, 18.668], [4.287, 5.993, 24.552], [5.703, 2.506, 20.778], [0.57, 0.548, 17.951], [5.585, 4.234, 24.178], [4.451, 0.857, 20.466], [7.055, 7.734, 22.793], [4.392, 4.176, 20.496], [1.804, 0.733, 22.787], [9.584, 0.734, 22.6], [9.543, 2.484, 24.556], [6.73, 9.484, 24.607], [1.802, 4.237, 22.781], [2.919, 9.482, 23.071], [4.288, 9.485, 24.544], [9.558, 0.717, 20.487], [1.766, 9.583, 18.872], [0.339, 0.732, 24.182], [9.583, 4.237, 22.602], [5.581, 7.734, 24.179], [3.199, 9.425, 20.875], [0.34, 4.233, 24.182], [5.891, 4.396, 19.015], [0.337, 7.731, 24.185], [0.436, 9.749, 20.423], [1.486, 5.979, 24.605], [8.511, 9.384, 20.929], [1.486, 2.486, 24.598], [0.04, 3.114, 17.257], [3.229, 2.512, 21.011], [4.281, 0.377, 17.286], [2.922, 5.984, 23.073], [8.172, 9.484, 23.083], [4.289, 2.485, 24.543], [9.815, 4.076, 20.581], [6.73, 2.484, 24.602], [6.025, 9.662, 17.237], [5.414, 1.41, 18.574], [8.174, 2.484, 23.081], [9.926, 7.79, 20.573], [2.921, 2.486, 23.069], [8.094, 0.704, 19.11], [8.426, 2.44, 20.99], [9.584, 7.731, 22.601], [0.49, 5.653, 20.358], [4.703, 7.87, 16.904], [7.298, 9.338, 18.728], [4.331, 7.733, 22.591], [3.412, 6.746, 15.665], [0.992, 5.775, 17.529], [9.847, 7.16, 17.079], [7.369, 5.719, 15.582], [2.728, 4.063, 18.981], [2.239, 8.696, 14.638], [8.45, 6.082, 20.981], [4.31, 2.363, 14.349], [5.466, 3.699, 13.802], [7.162, 5.916, 19.403], [2.514, 4.093, 15.315], [1.461, 0.414, 15.079], [1.124, 8.809, 16.907], [0.59, 2.865, 14.222], [8.162, 7.714, 12.904], [8.973, 6.549, 15.228], [2.302, 2.171, 14.679], [10.32, 10.234, 16.237], [2.013, 5.911, 19.039], [2.908, 0.897, 18.994], [6.78, 5.612, 13.547], [0.196, 1.359, 11.249], [7.8, 2.726, 17.309], [9.374, 1.302, 15.798], [2.901, 1.838, 16.63], [5.764, 6.158, 20.732]]}, "structure_after_r2SCAN": {"cell_angstrom": [10.5, 10.5, 30.0], "elements": "O O O O Si Si O Si Si Si Si O O Si O O O O Si O O O Si O O O Si Si O Si Si Si Si O O O O Si O O O Si O Si O O O O Si O O O O O O Si Si O Si O O O O O Si O O O O Si O O Hf O O O O O O O O O O O O O O Hf O Hf O Hf O O Hf O O O O O Hf Hf O Hf O O O O O Hf O Hf Hf Hf O Hf O Hf O Hf O O O O O O Hf Hf Hf O Hf O O O Hf Hf Hf O O O O Hf Hf O O O Gd Ta O Gd O O Ta Ta O O O O O O Ta Ta Ta O O O O O O O", "tags": "11100110101111110100100100100100010101110111101110000011010011101010010111211112112221122211221212112121222222211222121212121112221211212112111211111111111111111111111111", "positions_angstrom": [[1.825, 3.108, 10.63], [1.658, 6.081, 13.874], [3.853, 9.158, 15.739], [1.158, 9.436, 7.471], [10.282, 9.322, 8.277], [6.602, 6.889, 12.604], [2.915, 8.809, 12.649], [3.871, 9.848, 6.785], [1.669, 1.636, 11.266], [7.702, 5.45, 6.736], [3.802, 0.188, 9.686], [3.993, 7.158, 10.819], [1.349, 5.566, 11.283], [9.653, 3.384, 13.783], [10.014, 8.697, 14.663], [8.644, 2.577, 12.85], [6.388, 6.367, 6.537], [-0.045, 7.362, 12.504], [8.786, 3.986, 9.129], [4.925, 8.612, 6.615], [10.267, 4.451, 9.521], [4.45, 1.598, 9.106], [5.206, 7.167, 7.298], [8.547, 7.242, 18.928], [5.641, 7.363, 8.863], [8.546, 9.056, 5.697], [2.858, 5.25, 14.661], [4.771, 2.083, 7.593], [7.656, 3.997, 6.002], [1.284, 4.511, 10.065], [1.164, 9.407, 5.859], [3.706, 4.853, 8.193], [9.131, 0.048, 6.1], [4.787, 4.973, 9.432], [3.899, 6.18, 7.258], [7.984, 3.511, 10.439], [9.299, 10.493, 7.73], [7.714, 2.367, 11.543], [5.424, 8.007, 12.752], [3.988, 4.833, 13.534], [9.624, 7.906, 7.816], [9.381, 8.365, 13.176], [2.338, 1.592, 12.73], [9.536, 0.109, 11.029], [4.599, 9.782, 10.787], [0.422, 7.996, 5.451], [2.378, 0.567, 10.318], [6.498, 6.308, 11.084], [5.231, 6.405, 10.082], [3.931, 3.467, 7.361], [6.352, 2.299, 7.461], [4.395, 0.877, 6.55], [0.125, 0.099, 5.393], [2.744, 9.601, 5.6], [8.097, 0.91, 10.886], [4.191, 8.494, 11.762], [9.46, 7.758, 6.181], [10.032, 4.752, 13.022], [7.792, 2.586, 6.807], [8.871, 6.288, 5.96], [6.215, 2.616, 12.162], [9.421, 9.758, 12.387], [8.894, 3.632, 15.235], [8.246, 1.367, 5.818], [9.051, 2.493, 16.458], [8.867, 2.793, 8.019], [6.059, 6.79, 15.763], [2.251, 5.004, 8.892], [7.91, 5.144, 8.342], [0.593, 5.904, 12.643], [3.472, 9.816, 8.373], [10.122, 9.594, 9.88], [1.548, 2.088, 18.206], [3.658, 8.885, 18.254], [1.413, 9.117, 24.483], [8.837, 9.036, 17.127], [1.012, 7.37, 19.247], [7.69, 5.452, 17.339], [3.079, 5.587, 20.805], [6.655, 5.618, 24.485], [3.575, 6.494, 18.482], [6.239, 3.71, 15.23], [1.727, 7.366, 22.666], [9.471, 9.122, 24.433], [9.467, 5.626, 24.44], [8.261, 3.931, 19.215], [0.269, 2.064, 19.933], [5.508, 0.369, 24.054], [4.258, 3.876, 22.473], [8.1, 5.622, 22.964], [5.661, 9.251, 20.136], [4.487, 7.52, 20.204], [4.258, 0.369, 22.468], [6.983, 3.871, 22.67], [6.969, 2.225, 19.103], [6.982, 0.37, 22.669], [5.997, 7.192, 18.593], [4.214, 5.629, 24.431], [5.613, 2.149, 20.694], [0.463, 0.237, 17.935], [5.512, 3.87, 24.057], [4.373, 0.504, 20.364], [6.982, 7.371, 22.672], [4.299, 3.82, 20.392], [1.731, 0.369, 22.666], [9.51, 0.37, 22.479], [9.469, 2.12, 24.434], [6.656, 9.121, 24.486], [1.728, 3.873, 22.66], [2.846, 9.118, 22.95], [4.214, 9.121, 24.423], [9.483, 0.376, 20.376], [1.69, 9.239, 18.81], [0.265, 0.368, 24.06], [9.509, 3.873, 22.48], [5.507, 7.37, 24.058], [3.098, 9.056, 20.766], [0.266, 3.869, 24.061], [5.79, 4.035, 18.938], [0.263, 7.367, 24.064], [0.329, 9.396, 20.322], [1.412, 5.615, 24.484], [8.427, 9.032, 20.82], [1.412, 2.122, 24.477], [-0.058, 2.799, 17.257], [3.144, 2.155, 20.894], [4.193, 0.067, 17.197], [2.848, 5.62, 22.952], [8.098, 9.12, 22.962], [4.215, 2.121, 24.422], [9.719, 3.716, 20.475], [6.656, 2.12, 24.481], [5.932, 9.346, 17.179], [5.324, 1.065, 18.503], [8.1, 2.12, 22.96], [9.826, 7.458, 20.463], [2.847, 2.122, 22.948], [7.99, 0.365, 19.038], [8.346, 2.085, 20.886], [9.51, 7.367, 22.48], [0.383, 5.271, 20.194], [4.614, 7.574, 16.848], [7.209, 9.002, 18.641], [4.257, 7.369, 22.47], [3.325, 6.468, 15.627], [0.98, 5.468, 17.374], [9.78, 6.848, 16.982], [7.28, 5.425, 15.477], [2.648, 3.724, 18.882], [2.139, 8.456, 14.576], [8.361, 5.73, 20.874], [4.208, 2.151, 14.274], [5.331, 3.48, 13.653], [7.073, 5.565, 19.301], [2.358, 3.841, 15.242], [1.352, 0.162, 15.038], [1.044, 8.534, 16.863], [0.442, 2.539, 14.178], [7.93, 7.72, 12.994], [8.877, 6.277, 15.11], [2.193, 1.927, 14.625], [10.222, 9.979, 16.218], [1.929, 5.581, 18.929], [2.814, 0.552, 18.901], [6.616, 5.501, 13.484], [0.096, 1.305, 11.252], [7.68, 2.415, 17.244], [9.265, 1.03, 15.755], [2.813, 1.566, 16.577], [5.665, 5.812, 20.63]]}, "run_times": ["melt and quench of 2 cells with the learned potential PET-MAD, 64 runs (170 atoms): 2,797 to 6,468 s each on 4 vCPUs (AMD EPYC, Intel Xeon).", "r²SCAN relaxation in VASP, 127 runs (170 atoms): 1,144 to 11,300 s each on 16 vCPUs (AMD EPYC, Intel Xeon).", "HSE06 single point in VASP, 4 runs (170 atoms): 1,618 to 2,633 s each on 16 vCPUs (AMD EPYC)."]}